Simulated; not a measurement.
{"formula": "C36H30Br2MnO2P2", "space_group": "P1", "property": "Bader charges", "method": {"name": "r²SCAN+rVV10, with Bader's analysis of the density", "program": "our DFT code", "known_error": "In our tests on over 100 crystals, our DFT code's and VASP's mean charges of an element differed by 0.01 e in the median, and by about 0.3 e at most, in perchlorates, where our DFT code's match a calculation with all the electrons."}, "notes": ["Sites are numbered by element in the order of the structure's list, and are given only where an element's atoms differ by 0.05 e or more.", "A Bader charge is not an oxidation state: in a salt it's usually smaller, and in an alloy it also counts how the atoms share the space.", "Our own script averages the atoms' charges, and gives any maximum of the density on a bond between two like atoms of a non-metal or metalloid to those atoms.", "The remaining notes are on the crystal's structure and ground state.", "Without a U, the gap in r²SCAN+rVV10 of a compound with moments on an open d shell can be several times too narrow.", "r²SCAN+rVV10 can choose the wrong magnetic order, or give one to a crystal that really has none."], "caution": "The crystal's structure or ground state is in some doubt; see the notes after the results.", "values": {"mean_charges_e": {"Mn": 1.41, "H": 0.07, "C": -0.15, "P": 3.21, "O": -1.54, "Br": -0.71}, "charges_of_unlike_sites_e": {"C1": -0.72, "C2": -0.74, "C3": -0.04, "C4": -0.03, "C5": -0.04, "C6": -0.03, "C7": -0.03, "C8": -0.04, "C9": -0.04, "C10": -0.04, "C11": -0.02, "C12": -0.03, "C13": -0.04, "C14": -0.03, "C15": -0.02, "C16": -0.04, "C17": -0.04, "C18": -0.04, "C19": -0.02, "C20": -0.02, "C21": -0.73, "C22": -0.03, "C23": -0.04, "C24": -0.04, "C25": -0.03, "C26": -0.72, "C27": -0.04, "C28": -0.72, "C29": -0.04, "C30": -0.04, "C31": -0.03, "C32": -0.04, "C33": -0.03, "C34": -0.75, "C35": -0.03, "C36": -0.03}, "mean_basin_volumes_Å3": {"Mn": 14.0, "H": 6.7, "C": 12.0, "P": 5.0, "O": 17.6, "Br": 43.7}}, "structure": {"cell": {"a": 9.841, "b": 9.89, "c": 10.503, "alpha": 65.22, "beta": 62.78, "gamma": 88.62}, "sites": [["Mn", "1a", 0.0014, 0.0016, 0.0027], ["H", "1a", 0.0116, 0.7493, 0.852], ["H", "1a", 0.016, 0.6155, 0.4692], ["H", "1a", 0.06, 0.1557, 0.5597], ["H", "1a", 0.125, 0.6913, 0.1785], ["H", "1a", 0.1608, 0.23, 0.2709], ["H", "1a", 0.197, 0.4993, 0.0799], ["H", "1a", 0.1579, 0.9046, 0.2771], ["H", "1a", 0.1629, 0.964, 0.4815], ["H", "1a", 0.2469, 0.3483, 0.7133], ["H", "1a", 0.2793, 0.7296, 0.8005], ["H", "1a", 0.2955, 0.2295, 0.0437], ["H", "1a", 0.4001, 0.5314, 0.7249], ["H", "1a", 0.3388, 0.2433, 0.5285], ["H", "1a", 0.3815, 0.8218, 0.1141], ["H", "1a", 0.3781, 0.5198, 0.3583], ["H", "1a", 0.3988, 0.9573, 0.5113], ["H", "1a", 0.4331, 0.2463, 0.1877], ["H", "1a", 0.4478, 0.2639, 0.7661], ["H", "1a", 0.5182, 0.5573, 0.0631], ["H", "1a", 0.5313, 0.5845, 0.8148], ["H", "1a", 0.5635, 0.1283, 0.5296], ["H", "1a", 0.6255, 0.877, 0.346], ["H", "1a", 0.69, 0.82, 0.5557], ["H", "1a", 0.7199, 0.2903, 0.0552], ["H", "1a", 0.7349, 0.3195, 0.6275], ["H", "1a", 0.8203, 0.9977, 0.8017], ["H", "1a", 0.8318, 0.025, 0.5502], ["H", "1a", 0.8317, 0.288, 0.3542], ["H", "1a", 0.8728, 0.5632, 0.1827], ["H", "1a", 0.861, 0.5743, 0.8263], ["C", "1a", 0.0305, 0.3801, 0.5323], ["C", "1a", 0.0447, 0.4499, 0.7684], ["C", "1a", 0.0482, 0.5312, 0.4256], ["C", "1a", 0.0629, 0.6622, 0.8199], ["C", "1a", 0.073, 0.2722, 0.4757], ["C", "1a", 0.1093, 0.5739, 0.2628], ["C", "1a", 0.1323, 0.3151, 0.3132], ["C", "1a", 0.151, 0.4659, 0.2068], ["C", "1a", 0.1964, 0.4376, 0.7412], ["C", "1a", 0.2143, 0.6506, 0.7912], ["C", "1a", 0.2814, 0.5394, 0.7502], ["C", "1a", 0.2585, 0.8944, 0.2952], ["C", "1a", 0.263, 0.9309, 0.4075], ["C", "1a", 0.3847, 0.8479, 0.2033], ["C", "1a", 0.3953, 0.9262, 0.4251], ["C", "1a", 0.4221, 0.2543, 0.9845], ["C", "1a", 0.4555, 0.3139, 0.4517], ["C", "1a", 0.4779, 0.469, 0.3558], ["C", "1a", 0.4989, 0.2628, 0.065], ["C", "1a", 0.5073, 0.2744, 0.8273], ["C", "1a", 0.5152, 0.838, 0.2246], ["C", "1a", 0.5215, 0.8797, 0.3341], ["C", "1a", 0.5824, 0.2488, 0.4521], ["C", "1a", 0.5853, 0.661, 0.952], ["C", "1a", 0.5925, 0.6769, 0.8111], ["C", "1a", 0.6289, 0.5589, 0.2581], ["C", "1a", 0.6608, 0.2888, 0.99], ["C", "1a", 0.6677, 0.7764, 0.9487], ["C", "1a", 0.6692, 0.3038, 0.75], ["C", "1a", 0.6812, 0.8077, 0.6669], ["C", "1a", 0.7325, 0.3384, 0.3555], ["C", "1a", 0.7556, 0.9087, 0.8039], ["C", "1a", 0.7621, 0.9238, 0.6636], ["C", "1a", 0.7465, 0.3104, 0.8313], ["C", "1a", 0.7561, 0.493, 0.2581], ["C", "1a", 0.9781, 0.5635, 0.8063], ["P", "1a", 0.6703, 0.7588, 0.125], ["P", "1a", 0.9516, 0.317, 0.744], ["O", "1a", 0.8284, 0.8316, 0.0817], ["O", "1a", 0.9858, 0.1607, 0.8139], ["Br", "1a", 0.2686, 0.959, 0.8758], ["Br", "1a", 0.9359, 0.0799, 0.2139]], "relaxed_in": "r²SCAN+rVV10", "starting_structure": "a measured one from the Crystallography Open Database"}, "ground_state": {"method": "r²SCAN+rVV10", "program": "our DFT code", "energy_above_hull_meV_per_atom": 155, "magnetic_order": "ferromagnetic", "kind_of_order_is_decided_in_this_method": false}, "notes_on_the_results": {"notes": ["The basins leave out 3% of the cell, where the density is under 0.001 electrons per bohr³.", "The remaining notes are on the crystal's structure and ground state.", "Its volume ends 5% smaller than in the measured structure from which it began. The calculation leaves out thermal and zero-point expansion.", "The magnetic order is undecided, since the lowest states are too close to rank with confidence. The spins lie 9.8 Å or more apart and hardly couple, so they would be paramagnetic at all but the lowest temperatures."]}, "run_times": {"this_property": ["Our DFT code, r²SCAN+rVV10 single point with Bader charges (73 atoms, 4×4×4 k-mesh, spin-polarised): 11 min on 16 vCPUs (Intel Xeon)."]}}